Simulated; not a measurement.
{"formula": "Sr3B2N4", "space_group": "Pm-3m", "property": "spin–orbit splittings at the band edges", "method": {"name": "r²SCAN with spin–orbit coupling", "program": "dft", "known_error": "In our tests on 11 semiconductors with no atom heavier than tellurium, r²SCAN's split-off energies were typically 5% under the measured ones (in Carrier and Wei, arXiv:cond-mat/0403409), while its gaps are usually too narrow, and its spin splittings have had only one test against measurement (Sakano et al., arXiv:1205.3005)."}, "notes": ["The bands, and so the gap, were made self-consistent with spin–orbit coupling, with no atom moved.", "The crystal has an inversion, which with time reversal keeps every level twofold, so no band's spins are split.", "The remaining notes are on the crystal's structure and ground state.", "The gap in r²SCAN is typically 20 to 30% too narrow, by our tests."], "caution": "The crystal's structure or ground state is in some doubt; see the notes after the results.", "values": {"r²SCAN_gap_without_the_coupling_eV": 2.42, "r²SCAN_gap_with_the_coupling_eV": 2.41, "valence_top_at": "Γ", "conduction_bottom_at": "Γ", "valence_split_off_energy_eV": 0.025, "valence_spin_splitting_meV": 0, "valence_spin_splitting_coefficient_α_eV_Å": 0, "conduction_spin_splitting_meV": 0, "conduction_spin_splitting_coefficient_α_eV_Å": 0}, "structure": {"cell": {"a": 7.635}, "sites": [["Sr", "1a", 0, 0, 0], ["Sr", "8g", 0.263, 0.263, 0.263], ["B", "3c", 0, 0.5, 0.5], ["B", "3d", 0.5, 0, 0], ["N", "6e", 0.325, 0, 0], ["N", "6f", 0.1753, 0.5, 0.5]], "relaxed_in": "r²SCAN", "starting_structure": "a calculated one from the Materials Project"}, "ground_state": {"method": "r²SCAN", "program": "dft", "energy_above_hull_meV_per_atom": 7, "magnetic_order": "none"}, "notes_on_the_results": {"notes": ["Without the coupling, the valence edge at Γ is a threefold level. With it, the edge there is fourfold, counting spins, and a twofold level lies 25 meV lower, which is the split-off energy.", "Without the coupling, the conduction edge isn't a threefold level that lies clear of the other bands, so it gets no split-off energy.", "The remaining notes are on the crystal's structure and ground state.", "The crystal lies 7 meV per atom above another structure of this formula, one from OQMD in space group P2_12_12_1."]}, "run_times": {"this_property": ["r²SCAN+SOC single point with band energies (27 atoms, 3×3×3 k-mesh, with a search for the band edges over many further k-points): 15 s on 16 vCPUs (AMD EPYC)."]}}